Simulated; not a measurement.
{"formula": "Sr4BiAsI2", "space_group": "P2/m", "property": "effective masses", "method": {"name": "r²SCAN+rVV10 without spin–orbit coupling or phonons, as the bare bands' conductivity masses, averaged over each edge's carriers at 300 K", "program": "The DFT code and BoltzTraP2 26.3.1", "known_error": "Without spin–orbit coupling, masses in compounds of Tl, Pb, Bi, Po or At can be far off, and in our tests on two lead chalcogenides were about four times the measured ones or more."}, "notes": ["A carrier's mass is the harmonic mean over directions.", "The distance to the next band is the least at one k-point, among the states within 0.1 eV of the edge.", "Spin–orbit coupling on its heavy atoms can change the masses markedly.", "The remaining notes are on the crystal's structure and ground state.", "The ground state's two gaps alone don't show whether spin–orbit coupling has inverted the bands.", "Without spin–orbit coupling, the gap in r²SCAN+rVV10 of a compound of Pb, Bi or Po can be far wider than the real one, as it is in PbTe and Bi₂Te₃.", "With spin–orbit coupling a gap in r²SCAN+rVV10 is usually too narrow, unless the bands are inverted, so it needn't be nearer the real one than the gap without."], "values": {"electron_mass_mₑ": 0.41, "electron_masses_by_direction_mₑ": {"along b": 0.38, "at 3° from [101]": 0.4, "at 3° from [10−1]": 0.46}, "electron_density_of_states_mass_mₑ": 0.84, "effective_density_of_conduction_states_at_300_K_per_cm3": 1.9e+19, "conduction_bottom_at": "Γ", "distance_to_the_next_conduction_band_eV": 0.0, "hole_mass_mₑ": 0.85, "hole_masses_by_direction_mₑ": {"along b": 0.31, "at 11° from [101]": 3.5, "at 12° from [10−1]": 14}, "hole_density_of_states_mass_mₑ": 1.7, "effective_density_of_valence_states_at_300_K_per_cm3": 5.5e+19, "valence_top_at": "Γ", "distance_to_the_next_valence_band_eV": 0.2}, "structure": {"cell": {"a": 8.22, "b": 4.73, "c": 8.26, "beta": 109.38}, "sites": [["Sr", "2m", 0.276, 0, 0.7951], ["Sr", "2n", 0.2499, 0.5, 0.2097], ["Bi", "1a", 0, 0, 0], ["As", "1e", 0.5, 0.5, 0], ["I", "1f", 0, 0.5, 0.5], ["I", "1g", 0.5, 0, 0.5]], "relaxed_in": "r²SCAN+rVV10", "starting_structure": "a calculated one from the Alexandria database"}, "ground_state": {"method": "r²SCAN+rVV10", "program": "dft", "energy_above_hull_meV_per_atom": 20, "magnetic_order": "none"}, "run_times": {"this_property": ["r²SCAN+rVV10 single point with band energies (8 atoms, 32 k-points, bands at 52 k-points): 22 s on 4 vCPUs (Intel Xeon).", "r²SCAN+rVV10 single point with band energies, 5 runs (8 atoms, 32 k-points): from 7 s (bands at 283 k-points) to 31 s (bands at 320 k-points) on 16 vCPUs, summing to 86 s.", "BoltzTraP2, band interpolation and Boltzmann transport (8 atoms, 4 bands, 818 irreducible k-points): 28 s on 4 vCPUs (AMD EPYC).", "Together these used 26 vCPU-minutes."]}}